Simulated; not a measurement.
{"formula": "NaVMoO6", "space_group": "Cm", "property": "relaxed structure and formation energy", "method": {"name": "r²SCAN", "program": "dft", "known_error": "On oxides and halides in our tests, it missed measured formation enthalpies by 0.07 eV per atom and volumes by 1% on average. Its competing phases and elements may have used any of our builds. Put on one zero, their energies agreed within 0.13 meV per atom in nine of ten, but about one magnetic run in fifty ended in another state."}, "notes": ["A learned potential took the relaxation's first steps, and DFT finished it. No distortion of lower symmetry was looked for, except any that an order of spins or orbitals brings, so the crystal may be unstable against one.", "The hull is built from a list of measured and predicted phases of these elements, in the same method. Most of those were relaxed by a learned potential and then loosely by DFT, which in a few left the potential's cell as it was.", "In our tests the cohesive energies of 22 transition metals missed by 0.4 eV per atom on average, and a compound carries its elements' errors in proportion.", "A label such as O1 counts that element's sites, in the structure's order.", "The formation energy is relative to bcc Na, bcc V, bcc Mo and O₂ molecules.", "The relaxed crystal is itself among the listed phases, one from the Materials Project.", "In a chromate or an alkali metal's vanadate, the gap in r²SCAN can be too wide, as four were by 15 to 23% in our tests."], "structure": {"cell": {"a": 9.442, "b": 3.645, "c": 7.236, "beta": 111.58}, "sites": [["Na", "2a", 0, 0, 0], ["V", "2a", 0.1964, 0, 0.6661], ["Mo", "2a", 0.8253, 0, 0.3858], ["O", "2a", 0.0303, 0, 0.6964], ["O", "2a", 0.3187, 0, 0.4658], ["O", "2a", 0.3257, 0, 0.8871], ["O", "2a", 0.6753, 0, 0.1629], ["O", "2a", 0.707, 0, 0.5875], ["O", "2a", 0.9815, 0, 0.3162]], "relaxed_in": "r²SCAN", "before_relaxation": {"source": "a calculated one from the Materials Project", "space_group": "Cm", "cell": {"a": 9.583, "b": 3.733, "c": 7.355, "beta": 112.19}, "sites": [["Na", "2a", 0, 0, 0], ["V", "2a", 0.1924, 0, 0.6555], ["Mo", "2a", 0.8263, 0, 0.3872], ["O", "2a", 0.0277, 0, 0.6944], ["O", "2a", 0.3148, 0, 0.4595], ["O", "2a", 0.3284, 0, 0.8762], ["O", "2a", 0.6778, 0, 0.1585], ["O", "2a", 0.7042, 0, 0.5806], ["O", "2a", 0.9846, 0, 0.3201]]}}, "values": {"formation_energy_eV_per_atom": -2.314, "energy_above_hull_meV_per_atom": 9, "cohesive_energy_eV_per_atom": 5.47, "band_gap_eV": 3.14, "gap_is_direct": false, "least_direct_gap_eV": 3.16, "density_g_per_cm3": 3.81, "volume_Å3_per_atom": 12.86, "magnetic_order": "none", "dimensions_of_bonding": 3, "is_polar": true, "nearest_neighbours_Å": {"V–O": 1.62, "Mo–O": 1.71, "Na–O": 2.32}, "neighbours": {"Na": "6 O at 2.32 to 2.45 Å [NaO₆ octahedron, angles 79 to 99°]", "V": "5 O (2 at 1.62 to 1.66, 2 at 1.92 and 1 at 2.16 Å, the nearest two 106° apart) [distorted VO₅ square pyramid; 1 more O at 2.60 Å]", "Mo": "6 O at 1.71 to 2.37 Å [MoO₆ octahedron, uneven bonds, angles 73 to 103°]", "O1": "1 V at 1.66 Å, 1 Na at 2.32 Å and 1 Mo at 2.37 Å", "O2": "2 Mo at 1.92 Å (143° apart) and 1 V at 2.16 Å", "O3": "1 V at 1.62 Å and 2 Na at 2.39 Å", "O4": "1 Mo at 1.71 Å and 2 Na at 2.45 Å", "O5": "2 V at 1.92 Å (143° apart) and 1 Mo at 2.14 Å", "O6": "1 Mo at 1.72 Å and 1 Na at 2.36 Å"}, "shortest_distances_of_other_pairs_Å": {"V–Mo": 3.28, "Na–V": 3.5, "Na–Na": 3.64, "V–V": 3.64, "Mo–Mo": 3.64, "Na–Mo": 3.73}, "lowest_mixture_of_other_formulas": [{"formula": "NaV3O8", "space_group": "P2_1/m", "share_of_atoms": 0.444, "formation_energy_eV_per_atom": -2.503, "structure_is_from": "the Materials Project"}, {"formula": "Na2Mo2O7", "space_group": "Cmce", "share_of_atoms": 0.407, "formation_energy_eV_per_atom": -2.205, "structure_is_from": "the Materials Project"}, {"formula": "MoO3", "space_group": "P2_1/c", "share_of_atoms": 0.148, "formation_energy_eV_per_atom": -2.069, "structure_is_from": "the Materials Project"}], "energy_above_that_mixture_meV_per_atom": 3}, "notes_on_the_results": {"notes": ["Through its 6 O, Na shares edges with 2 Na, and corners with 3 V and 4 Mo. Through its 5 O, V shares edges with 2 Mo, and corners with 3 Na, 2 V (V–O–V 143°) and 1 Mo. Through its 6 O, Mo shares edges with 2 V, and corners with 4 Na, 1 V and 2 Mo (Mo–O–Mo 143°).", "The crystal lies 9 meV per atom above another structure of this formula, one from our own calculations in space group P-1. That structure has a formation energy of −2.323 eV per atom and 12.9 Å³ per atom, and is listed with 18 atoms in its primitive cell. On its own mesh of k-points, that structure's gap is 3.2 eV in r²SCAN.", "The MoO₃ in the mixture lies 28 meV per atom below a measured form, which is in space group Pnma (COD 9014987).", "No moments survive from a start with parallel spins.", "The band gap is indirect, from the zone-boundary point k = (0.5, 0.5, −0.5) to a point near k = (0.46, 0.42, −0.37). At their nearest, the two edges' k-points lie 0.19 Å⁻¹ apart. The least direct gap lies at the zone-boundary point k = (0.5, 0.5, −0.5). Here k is in the reciprocal axes of the conventional cell."]}, "run_times": {"relaxation_and_ground_state": ["r²SCAN single point, 2 runs (9 atoms): 12 s (375 k-points) and 13 s (72 k-points, spin-polarised) on 4 vCPUs.", "r²SCAN relaxation (9 atoms, 72 k-points, 7 steps): 10 s on 4 vCPUs (Intel Xeon 6975P-C).", "r²SCAN single point with band energies, 3 runs (9 atoms, 100 k-points): from 10 s (bands at 15 k-points) to 37 s (bands at 156 k-points) on 4 vCPUs (Intel Xeon), summing to 70 s.", "Together these used 7.0 vCPU-minutes."]}}